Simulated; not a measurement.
{"material": "P6₃/mmc TiSe(10-10) on P6₃/mmc Zr(10-10)", "family": "joints between two conductors", "design": {"substrate": "Zr", "film": "TiSe", "fit": 1}, "method": "One abrupt interface between two stoichiometric slabs in vacuum, at 0 K, with the film strained to the substrate. Indices are on the axes of each space group's standard setting. Each crystal was relaxed beforehand in r²SCAN+rVV10 in VASP. The learned potential PET-MAD ranked its faces and endings, and with D3 chose the arrangement, and but for magnetic metals and some other magnets set the film's thinning and inner displacements and each slab's far face, which DFT holds as they are. r²SCAN+rVV10 in our DFT code (PAW, 480 eV, dipole correction) relaxed up to 6 Å on each side of the interface, and the same atoms of each slab alone, for up to three pairs of endings. The values are those of the pair with the highest work of separation less the cost of its two cuts, which is the potential's less what the bare slabs gain in DFT.", "check_against_measurements": {"summary": "The works were compared with published values for 30 pairs. The 6 pairs of solid elements, whose values rest on estimated surface energies, were 0.27 J/m² off (root mean square), but the 24 of a metal on a carbide, nitride or boride, mostly measured as liquid drops and then raised by 28% (the median by which the solid metals' calculated surface energies exceed their liquids' measured surface tensions), were 1.3 J/m² too high on average, and their differences hardly beat predicting none (1.15 against 1.26 J/m²). The work functions of 41 faces, nearly all of elements, were 0.31 eV off, and 0.11 eV too low on average. Works between other compounds, and the distance, are unchecked. About a fifth of the library was added after this comparison: most of its magnets, ordered alloys and semimetals, every crystal of over 24 atoms, and those with Pr, Nd or a noble gas.", "properties": {"work of separation": {"bar": "missed, with an error in a change of 1.18 J/m², against a bar of 0.45 and 1.44 for predicting no change", "least_change_taken_as_resolved": "1.45 J/m²"}, "contact potential": {"bar": "missed, with an error in a change of 0.41 eV, against a bar of 0.30 and 0.82 for predicting no change", "least_change_taken_as_resolved": "0.45 eV"}}}, "warnings": ["Nothing tests how far the two crystals would react in time, or whether this interface could be grown. Other faces, endings or oxygen contents can give very different values."], "caution": "Some of these results are doubtful; see the notes after them.", "substrate": {"formula": "Zr", "space_group": "P6_3/mmc", "lattice_lengths_A": [3.236, 3.236, 5.14], "face": "(10-10)", "cells_in_the_ending": 1, "outer_planes_before_relaxing": "Zr, Zr at 0.9 Å, Zr at 2.8 Å", "bare_work_function_eV": 3.86}, "film": {"formula": "TiSe", "space_group": "P6_3/mmc", "lattice_lengths_A": [3.415, 3.415, 6.753], "face": "(10-10)", "cells_in_the_ending": 1, "outer_planes_before_relaxing": "Se, Ti₂ at 1.0 Å, Se at 2.0 Å, Se at 3.0 Å", "on_the_relaxed_bare_face": "each element's outermost atom lies at a depth of 0.0 Å for Se and 1.3 Å for Ti", "note": "The lattice lengths are the unstrained crystal's, and the bare levels the strained film's.", "bare_work_function_eV": 4.01}, "fit": "3 cells of TiSe(10-10) on 4 of Zr(10-10), with [0001] along [1-210], in 66.5 Å² and 88 atoms; the film is strained by +0.4% and −4.2% in the plane and +2.7% along its normal", "values": {"work_of_separation_J_per_m2": 2.54, "shortest_distance_across_A": 2.56, "contact_potential_eV": 0.15}, "standard_errors": {}, "definitions": {"work_of_separation_J_per_m2": "The energy to part the interface into two relaxed slabs, with the film still strained.", "shortest_distance_across_A": "The shortest distance between an atom of the substrate and one of the film.", "contact_potential_eV": "The film's work function less the substrate's, on the bare faces that join."}, "search": ["the learned potential PET-MAD, with D3's dispersion, relaxed 32 placings, and has a work of separation of 2.62 J/m² for this one", "Zr ends, before relaxing and in one cell of its face, in Zr, Zr at 0.9 Å, Zr at 2.8 Å", "TiSe ends, before relaxing and in one cell of its face, in Se, Ti₂ at 1.0 Å, Se at 2.0 Å, Se at 3.0 Å"], "other_endings": [], "bonding": "shortest distance across 2.56 Å (Se–Zr, the film's atom first); contacts within 1.17 times their covalent radii and 0.7 Å of both atoms' shortest: Se–Zr 18.0 per nm² at 2.56–3.02 Å, Ti–Zr 21.0 per nm² at 2.82–3.51 Å", "structure": {"cell_A": [[6.473, 0.0, 0.0], [0.0, 10.28, 0.0], [0.0, 0.0, 38.4]], "symbols": "Zr Zr Zr Zr Zr Zr Zr Zr Zr Zr Zr Zr Zr Zr Zr Zr Zr Zr Zr Zr Zr Zr Zr Zr Zr Zr Zr Zr Zr Zr Zr Zr Zr Zr Zr Zr Zr Zr Zr Zr Se Ti Ti Se Se Ti Ti Se Se Ti Ti Se Se Ti Ti Se Se Ti Ti Se Se Ti Ti Se Se Ti Ti Se Se Ti Ti Se Se Ti Ti Se Se Ti Ti Se Se Ti Ti Se Se Ti Ti Se", "substrate_atoms": 40, "positions_from_the_learned_potential_A": [[3.22, 3.86, 6.93], [1.6, 1.29, 7.81], [1.61, 3.86, 9.62], [6.47, 1.29, 10.52], [3.24, 3.86, 12.38], [1.62, 1.28, 13.32], [1.64, 3.85, 15.06], [0.14, 1.39, 16.09], [2.76, 3.86, 17.86], [1.27, 0.92, 19.21], [3.22, 9.0, 6.93], [1.6, 6.43, 7.81], [1.61, 9.0, 9.62], [6.47, 6.43, 10.52], [3.24, 9.0, 12.38], [1.62, 6.43, 13.32], [1.61, 8.99, 15.13], [0.15, 6.31, 16.08], [3.3, 8.99, 18.21], [1.28, 6.78, 19.21], [6.46, 3.86, 6.93], [4.84, 1.29, 7.81], [4.85, 3.86, 9.62], [3.23, 1.29, 10.52], [6.47, 3.86, 12.38], [4.85, 1.28, 13.32], [4.79, 3.85, 15.45], [3.12, 1.2, 16.09], [0.06, 3.85, 18.48], [4.8, 1.46, 18.36], [6.46, 9.0, 6.93], [4.84, 6.43, 7.81], [4.85, 9.0, 9.62], [3.23, 6.43, 10.52], [6.47, 9.0, 12.38], [4.85, 6.43, 13.32], [4.89, 8.99, 15.26], [3.12, 6.5, 16.08], [0.06, 8.99, 17.78], [4.81, 6.24, 18.35], [0.75, 5.57, 31.47], [5.81, 7.28, 30.14], [2.17, 7.28, 30.14], [3.98, 8.99, 29.46], [0.75, 7.28, 28.16], [5.56, 8.99, 27.32], [2.42, 8.99, 27.32], [3.99, 7.28, 26.27], [0.84, 5.57, 25.28], [5.64, 7.18, 24.34], [2.38, 7.39, 24.14], [4.19, 8.99, 23.24], [0.7, 7.25, 22.16], [5.6, 5.6, 21.24], [2.42, 5.28, 21.31], [3.73, 7.29, 20.43], [0.75, 9.0, 31.47], [5.81, 0.43, 30.14], [2.17, 0.43, 30.14], [3.98, 2.14, 29.46], [0.75, 0.42, 28.16], [5.56, 2.14, 27.32], [2.42, 2.14, 27.32], [3.99, 0.42, 26.27], [0.75, 8.99, 25.28], [5.64, 0.52, 24.34], [2.39, 0.32, 24.15], [4.03, 2.15, 23.26], [0.71, 0.45, 22.16], [5.63, 8.99, 20.74], [2.35, 8.98, 21.56], [3.73, 0.4, 20.43], [0.75, 2.14, 31.47], [5.81, 3.85, 30.14], [2.17, 3.86, 30.14], [3.98, 5.57, 29.46], [0.75, 3.85, 28.16], [5.56, 5.56, 27.32], [2.42, 5.56, 27.32], [3.99, 3.85, 26.27], [0.84, 2.14, 25.29], [5.64, 3.85, 24.37], [2.38, 3.85, 24.16], [4.03, 5.55, 23.27], [0.63, 3.85, 22.3], [5.61, 2.1, 21.23], [2.42, 2.43, 21.3], [4.21, 3.85, 20.07]], "relaxed_positions_A": [[3.22, 3.86, 6.93], [1.6, 1.29, 7.81], [1.61, 3.86, 9.62], [6.47, 1.29, 10.52], [3.24, 3.86, 12.38], [1.62, 1.28, 13.32], [1.68, 3.85, 15.08], [0.19, 1.4, 16.11], [2.81, 3.86, 17.83], [1.22, 0.86, 19.28], [3.22, 9.0, 6.93], [1.6, 6.43, 7.81], [1.61, 9.0, 9.62], [6.47, 6.43, 10.52], [3.24, 9.0, 12.38], [1.62, 6.43, 13.32], [1.62, 8.99, 15.11], [0.2, 6.31, 16.11], [3.21, 8.99, 18.19], [1.22, 6.84, 19.28], [6.46, 3.86, 6.93], [4.84, 1.29, 7.81], [4.85, 3.86, 9.62], [3.23, 1.29, 10.52], [6.47, 3.86, 12.38], [4.85, 1.28, 13.32], [4.8, 3.85, 15.48], [3.12, 1.21, 16.1], [0.1, 3.85, 18.52], [4.82, 1.44, 18.35], [6.46, 9.0, 6.93], [4.84, 6.43, 7.81], [4.85, 9.0, 9.62], [3.23, 6.43, 10.52], [6.47, 9.0, 12.38], [4.85, 6.43, 13.32], [4.92, 8.99, 15.29], [3.13, 6.5, 16.1], [-0.01, 8.99, 17.78], [4.82, 6.27, 18.35], [0.74, 5.57, 31.55], [5.79, 7.28, 30.22], [2.15, 7.28, 30.22], [3.97, 9.0, 29.54], [0.74, 7.28, 28.24], [5.55, 8.99, 27.4], [2.4, 8.99, 27.4], [3.98, 7.28, 26.35], [0.82, 5.57, 25.34], [5.62, 7.16, 24.35], [2.36, 7.4, 24.18], [4.15, 8.99, 23.29], [0.7, 7.25, 22.19], [5.59, 5.62, 21.27], [2.39, 5.27, 21.31], [3.71, 7.3, 20.41], [0.74, 9.0, 31.55], [5.79, 0.43, 30.22], [2.15, 0.43, 30.22], [3.97, 2.14, 29.54], [0.74, 0.42, 28.24], [5.55, 2.14, 27.4], [2.4, 2.14, 27.4], [3.98, 0.43, 26.35], [0.73, 8.99, 25.34], [5.62, 0.55, 24.35], [2.36, 0.31, 24.18], [4.0, 2.15, 23.3], [0.7, 0.45, 22.19], [5.64, 8.99, 20.76], [2.34, 8.99, 21.59], [3.71, 0.4, 20.41], [0.74, 2.14, 31.55], [5.79, 3.86, 30.22], [2.15, 3.86, 30.22], [3.97, 5.57, 29.54], [0.74, 3.85, 28.24], [5.55, 5.56, 27.4], [2.4, 5.57, 27.4], [3.98, 3.85, 26.35], [0.82, 2.13, 25.34], [5.6, 3.85, 24.4], [2.36, 3.85, 24.19], [4.0, 5.55, 23.3], [0.63, 3.85, 22.34], [5.59, 2.09, 21.27], [2.39, 2.43, 21.31], [4.22, 3.85, 20.06]], "largest_force_eV_per_A": 0.039}, "notes_on_the_results": {"warnings": ["The calculated cell of TiSe differs in shape from its measured one by over 5%, so the fit and the strains may not be the real crystal's."]}, "run_times": ["structure search with the learned potential PET-MAD and D3 (88 atoms): 150 s on 16 vCPUs (AMD EPYC).", "r²SCAN+rVV10 relaxation of a slab in our DFT code, 3 runs (40 to 88 atoms): 115 to 375 s each on 16 vCPUs (Intel Xeon).", "r²SCAN+rVV10 single point of a slab in our DFT code, 3 runs (40 to 88 atoms): 65 to 224 s each on 16 vCPUs (Intel Xeon)."]}